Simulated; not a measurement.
{"formula": "CsHgPaCl6", "space_group": "P-31c", "property": "relaxed structure and formation energy", "method": {"name": "r²SCAN+rVV10", "program": "dft", "known_error": "On compounds of Pa to Cm in our tests, with or without rVV10, it missed over 50 measured formation enthalpies by 0.07 to 0.08 eV per atom and 147 volumes by 2.2% on average. Its competing phases and elements may have used any of our builds. Put on one zero, their energies agreed within 0.13 meV per atom in nine of ten, but about one magnetic run in fifty ended in another state."}, "notes": ["The values with spin–orbit coupling rest on a further run, with no atom moved. All the others leave it out. With Pa to Cm we haven't tested the coupling's effect on the formation energy against measurement, and it can differ much between functionals and between programs.", "The hull is built from a list of measured and predicted phases of these elements, in the same method. Most of those were relaxed by a learned potential and then loosely by DFT, which in a few left the potential's cell as it was.", "In our tests the cohesive energies of Th to Cm missed by up to 1 eV per atom.", "Our list of phases has no other structure of this formula, so none was compared.", "Few compounds of Pa have been made, so a missing competing phase is likelier than usual.", "Protactinium has no stable isotope, so this crystal is radioactive.", "Where empty 5f levels set the gap, that in r²SCAN+rVV10 can be far narrower than a hybrid functional's, and we haven't tested it against measurement.", "With spin–orbit coupling a gap in r²SCAN+rVV10 is usually too narrow, so it needn't be nearer the real one than the gap without."], "caution": "Some of these results are doubtful; see the notes after them.", "values": {"formation_energy_eV_per_atom": -1.963, "energy_above_hull_meV_per_atom": 99, "cohesive_energy_eV_per_atom": 3.77, "band_gap_eV": 1.09, "gap_is_direct": true, "least_direct_gap_eV": 1.09, "density_g_per_cm3": 4.02, "volume_Å3_per_atom": 35.64, "magnetic_order": "none", "formation_energy_with_spin_orbit_eV_per_atom": -1.962, "band_gap_with_spin_orbit_eV": 0.96, "least_direct_gap_with_spin_orbit_eV": 0.96, "dimensions_of_bonding": 3, "is_polar": false, "nearest_neighbours_Å": {"Pa–Cl": 2.55, "Hg–Cl": 3.51, "Cs–Cl": 3.84}, "neighbours": {"Cs": "12 Cl (6 at 3.84 and 6 at 3.87 Å)", "Hg": "6 Cl at 3.51 Å", "Pa": "6 Cl at 2.55 Å [PaCl₆ octahedron, angles 86 to 94°]", "Cl": "1 Pa at 2.55 Å, 1 Hg at 3.51 Å and 2 Cs at 3.84 and 3.87 Å"}, "lowest_mixture_of_other_formulas": [{"formula": "CsPaCl6", "space_group": "C2/c", "share_of_atoms": 0.889, "formation_energy_eV_per_atom": -2.32, "structure_is_by_analogy": true}, {"formula": "Hg", "share_of_atoms": 0.111}], "energy_above_that_mixture_meV_per_atom": 99}, "structure": {"cell": {"a": 8.891, "c": 9.37}, "sites": [["Cs", "2c", "1/3", "2/3", 0.25], ["Hg", "2b", 0, 0, 0], ["Pa", "2d", "2/3", "1/3", 0.25], ["Cl", "12i", 0.1072, 0.4241, 0.5935]], "relaxed_in": "r²SCAN+rVV10", "before_relaxation": {"source": "a calculated one from the Alexandria database", "space_group": "P-31c", "cell": {"a": 8.738, "c": 12.124}, "sites": [["Cs", "2c", "1/3", "2/3", 0.25], ["Hg", "2b", 0, 0, 0], ["Pa", "2d", "2/3", "1/3", 0.25], ["Cl", "12i", 0.089, 0.4307, 0.6286]]}}, "notes_on_the_results": {"notes": ["DFT reaches this structure both by itself and after a learned potential has taken the relaxation's first steps. No distortion of lower symmetry was looked for, except any that an order of spins or orbitals brings, so the crystal may be unstable against one.", "The crystal's relaxation moved far from the starting structure.", "Through its 6 Cl, Hg shares corners with 6 Pa. Through its 6 Cl, Pa shares corners with 6 Hg. That count leaves out Cs.", "The crystal's strongest bonds, judged by their lengths, formed layers before its relaxation, and now form a three-dimensional network. A bond that joins them, Hg–Cl, has shortened from 3.78 to 3.51 Å.", "The formation energy is relative to bcc Cs, solid Hg, tetragonal Pa and Cl₂ molecules.", "No moments survive from a start with parallel spins.", "The band gap is direct, at Γ. The conduction bands are as low at L, to within 0.01 eV."]}, "run_times": {"relaxation_and_ground_state": ["The learned potential PET-MAD, first guess at the structure, which DFT may not use (18 atoms): 11 s on 4 vCPUs (AMD EPYC).", "r²SCAN+rVV10 single point, 3 runs (18 atoms): from 14 s (12 k-points) to 38 s (18 k-points, spin-polarised) on 4 vCPUs (Intel Xeon), summing to 89 s.", "r²SCAN+rVV10 relaxation, 4 runs (18 atoms): from 8 s (12 k-points, 2 steps) to 23 s (4×4×4 k-mesh, 6 steps) on 16 vCPUs (Intel Xeon), summing to 66 s.", "r²SCAN+rVV10 single point with band energies, 2 runs (18 atoms, 3×3×3 k-mesh): 5 s (bands at 15 k-points) and 11 s (bands at 19 k-points) on 16 vCPUs.", "r²SCAN+rVV10+SOC single point with band energies, 2 runs (18 atoms, 12 k-points): 11 s (with a search for the band edges over many further k-points) and 28 s (bands at 10 k-points) on 16 vCPUs.", "Together these used 39 vCPU-minutes."]}}